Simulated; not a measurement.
{"molecule": "GeCl2Br", "what": "The cross section and rate for the ionisation of bromodichlorogermyl radical by electrons, with its polarisability, in the gas", "formula": "BrCl2Ge", "about": "Each species is calculated as one molecule in vacuum, in its lowest form found. Molecules are chosen to fill series, and some have never been made.", "series": ["The ions of MCl2Br, in the gas", "The ions of GeBrX2, in the gas", "The ions of GeCl2X, in the gas", "The ions of GeClₙBr, in the gas", "The ions of GeCl₃₋ₙBrₙ, in the gas", "The ions of GeCl2Brₙ, in the gas"], "method": {"structure": "The lowest form found of the neutral, a doublet, from starts that the learned potential OrbMol-v2 proposed. It was relaxed in ωB97X-D3(BJ), in PySCF.", "cross_section": "The binary-encounter-Bethe (BEB) model of Kim and Rudd (Phys. Rev. A 50, 3954), a formula with no fitted constant, on the binding and kinetic energies of Hartree–Fock orbitals from PySCF 2.15.1. Those are in def2-TZVP. The level with the largest share (92%) of the orbital that ωB97X-D3(BJ)'s ion lacks is moved to ωB97M-V's vertical ionisation energy, as is any that lies above that, and the others keep Hartree–Fock's energies, which are often too deep. The rates depend strongly on those levels, so they're rougher than the peak. It's the total over all the ions that a collision gives, but leaves out excitation followed by autoionisation. Orbitals of like energies are listed together. Atoms beyond Ne have that basis uncontracted, and SBKJC core potentials, after Huo and Kim (Chem. Phys. Lett. 319, 576). Ionisation from those cores is left out.", "on_G₀W₀'s_levels": "The same sum, on ωB97X-D3(BJ)'s orbitals in that basis, with their binding energies from PySCF's G₀W₀ (density-fitted, by analytic continuation), and with no level moved. Each estimates a band of the photoelectron spectrum, without spin–orbit coupling, though beyond about 20 eV a real band often breaks up into satellites. Levels that DFT puts deeper than 40 eV only keep DFT's energies, and are marked so. A level's make-up is Löwdin's, in the free atoms' orbitals. Each spin has levels of its own, which only roughly stand for the ion's multiplets.", "dipole_and_polarisability": "ωB97M-V without its VV10 term, in PySCF, with all electrons in x2c-TZVPPall and diffuse functions. The polarisability is the electronic part alone, from the dipole in small static fields."}, "checks_against_measurements": ["On 13 measured peak cross sections of main-group molecules (etchants, CO2 and halides of Si, Ga, Ge and Sn), BEB on Hartree–Fock's levels is off by a mean of 1.54 Å² (20.6%), and it misses the limits that were set beforehand (20% in values, 50% in their differences, and 85% of those with the right sign). Its mean signed error is -9.8%, and its largest is 3.71 Å². Its differences between related molecules are 38% off, and 10 of the 11 that are clearly not zero have the right sign. On those 13, BEB on G₀W₀'s levels is off by 22.7%, and misses the limits too. On 7 more (alcohols, oxides of nitrogen and C2H2), which are too few to judge, the two are off by 12.5% and 20.6%, or 16.1% and 19.5% with a rough value for SiMe4.", "The rates, and the cross sections away from the peak, aren't checked.", "On 240 measured photoelectron bands up to 20 eV, of 50 small closed-shell molecules with no metal (matched in order), G₀W₀ is off by a mean of 0.24 eV (1.6%) and at most 1.0 eV, which passes the limit of 3% that was set beforehand. On 58 measured first bands of closed shells, many with heavy atoms, G₀W₀ is off by a mean of 0.15 eV (1.3%) and at most 0.5 eV, which passes the limit of 3% that was set beforehand. Radicals' aren't checked.", "On 16 measured polarisabilities (of hydrides, halides, three metallocenes and OsO4), ωB97M-V is off by a mean of 0.31 Å³ (3.6%), which passes the limit of 6% that was set beforehand, as do its trends. It had no case like this one, so this counts as unchecked."], "vertical_ionisation_energy_eV": {"ωB97M-V": 9.45, "PBE0-D3(BJ)": 9.42, "r²SCAN-D4": 9.42, "B2GP-PLYP-D3(BJ)": 9.37, "CCSD(T)": 9.38}, "Hartree–Fock_orbitals_[binding_eV,kinetic_eV,electrons]": [[10.3, 19.8, 1, "moved to the ionisation energy"], [12.0, 19.1, 3], [12.2, 19.5, 1], [12.8, 21.6, 1], [12.9, 23.6, 3], [13.3, 22.1, 2], [13.7, 20.2, 1], [14.4, 18.8, 2], [14.8, 19.7, 2], [15.4, 21.4, 1], [18.6, 15.8, 1], [19.9, 14.6, 1], [28.6, 13.2, 2], [29.8, 14.7, 2], [30.6, 12.8, 2]], "BEB_cross_section_Å²": {"10 eV": 0.0542, "12 eV": 0.262, "15 eV": 1.76, "20 eV": 5.08, "30 eV": 9.27, "50 eV": 12.4, "70 eV": 12.8, "100 eV": 12.1, "200 eV": 9.17, "500 eV": 5.18, "1000 eV": 3.09}, "its_peak": {"eV": 66, "Å²": 12.8}, "BEB_rate_coefficient_for_Maxwellian_electrons_m³_per_s": {"kT = 2 eV": {"value": 2.7e-16, "with_the_methods'_highest_and_lowest_ionisation_energies": [2.7e-16, 2.7e-16]}, "kT = 3 eV": {"value": 2.5e-15, "with_the_methods'_highest_and_lowest_ionisation_energies": [2.5e-15, 2.5e-15]}, "kT = 5 eV": {"value": 1.7e-14, "with_the_methods'_highest_and_lowest_ionisation_energies": [1.7e-14, 1.7e-14]}, "kT = 10 eV": {"value": 9.2e-14, "with_the_methods'_highest_and_lowest_ionisation_energies": [9.2e-14, 9.2e-14]}}, "on_G₀W₀'s_levels": {"G₀W₀_levels_[binding_eV,kinetic_eV,electrons,make-up]": [[9.6, 20.4, 1, "30% Cl 3p, 25% Ge 4p"], [11.3, 19.8, 3, "80% Br 4p"], [11.5, 19.9, 1, "75% Br 4p, 23% Cl 3p"], [12.2, 23.2, 4, "88% Cl 3p"], [12.5, 22.2, 2, "82% Cl 3p"], [13.0, 19.4, 1, "75% Cl 3p"], [13.4, 18.5, 1, "67% Cl 3p, 21% Ge 4p"], [13.7, 18.6, 1, "46% Cl 3p, 30% Br 4p"], [14.0, 18.7, 1, "40% Cl 3p, 37% Br 4p"], [14.0, 20.8, 1, "73% Cl 3p"], [14.4, 21.3, 1, "76% Cl 3p"], [17.5, 15.6, 1, "35% Cl 3p, 35% Ge 4s"], [18.0, 14.9, 1, "41% Ge 4s, 30% Cl 3p"], [24.6, 13.7, 2, "77% Br 4s"], [25.3, 14.9, 2, "88% Cl 3s"], [26.0, 12.4, 2, "70% Cl 3s"]], "BEB_cross_section_Å²": {"10 eV": 0.0333, "12 eV": 0.37, "15 eV": 2.46, "20 eV": 6.15, "30 eV": 10.8, "50 eV": 14.0, "70 eV": 14.2, "100 eV": 13.4, "200 eV": 10.0, "500 eV": 5.63, "1000 eV": 3.34}, "its_peak": {"eV": 64, "Å²": 14.3}, "BEB_rate_coefficient_for_Maxwellian_electrons_m³_per_s": {"kT = 2 eV": 3.4e-16, "kT = 3 eV": 3.1e-15, "kT = 5 eV": 2.1e-14, "kT = 10 eV": 1.1e-13}, "agreement": "Its first level, at 9.63 eV, is 2% above ωB97M-V's vertical ionisation energy without its spin–orbit shift. Its peak is 12% above that on Hartree–Fock's levels, and its rate at kT = 3 eV is 26% above theirs."}, "in_ωB97M-V": {"dipole_moment_D": 1.18, "mean_polarisability_Å³": 12.5}, "atoms_in_ωB97X-D3(BJ)_Å": "Ge 0.000 0.000 0.000; Cl 1.589 -1.119 -0.898; Cl 0.651 2.033 0.167; Br -0.396 -0.834 2.097", "run_times": ["ωB97X-D3(BJ) relaxations of a neutral species, with its vibrations, and its single points in four functionals and with spin–orbit coupling, and its ions at that structure, its Hartree–Fock orbitals and its dipole in small fields, in PySCF (4 atoms): 509 s on 4 vCPUs (AMD EPYC).", "ωB97X-D3(BJ) single points of a neutral and its cation, with the neutral's Hartree–Fock orbitals and G0W0 levels, in PySCF (4 atoms): 101 s on 4 vCPUs (Intel Xeon)."]}